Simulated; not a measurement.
{"material": "amorphous Sn₅₉Zn₄₁ oxide", "family": "amorphous oxide semiconductors", "design": {"base": "Sn", "second": "Zn", "second_percent": 41, "third": null, "third_percent": 0, "fourth": null, "fourth_percent": 0}, "nominal_atomic_percent": {"O": 61.39, "Sn": 22.78, "Zn": 15.83}, "method": "One cell of this glass, which learned potentials quenched from the melt and DFT then relaxed. One cell's values scatter about the glass's. Springs kept the hot anions from pairing. So fast a quench leaves more disorder than a real glass has, and the composition may really crystallise or unmix. VASP then calculated the cells in r²SCAN+rVV10 at one k-point, without spin. A cell counts as relaxed if no force is over 0.15 eV/Å. A learned potential proposes how the ions follow a strain or a field, and directions in which it slides are pinned. That can leave one cell's modulus a fifth too high. The moduli are Voigt's averages, an upper bound. Neighbours are counted within 1.32 times the cation's usual distance to its three nearest anions, and their means are over the cations. The mean bond length averages each kind of bond's median. The formation energy is from the elements' crystals and molecules, whose runs had their own cutoff and k-meshes, with no correction. The electrons' responses are plain r²SCAN's. The spectrum is of independent electrons on a finer mesh, with the empty bands raised by HSE06's shift. Tauc's line is fitted where α is 30,000 to 200,000 per cm, and no gap is given where it ends well below the cells' lowest transitions. The index is at 633 nm, from ε∞ in a finite field, with that spectrum's dispersion.", "check_against_measurements": {"summary": "Against measurements on dense films and bulk glasses of oxides and oxynitrides, this method's mean error, and its root-mean-square error in a change, were: density 1% low and 5% (45 cases); Young's modulus 18% low and 21% (29 cases); index 1% high and 3% (34 cases); dielectric constant κ 3% low and 37% (76 cases); Tauc gap 13% low and 23% (31 cases, and 1 with no value). Over amorphous materials of all sorts, they were 1% high and 2% for 50 bond lengths, and 1% high and 13% for 53 coordination numbers. No formation energy or thermal conductivity was compared.", "properties": {"density": {"bar": "met", "least_change_taken_as_resolved": "12%"}, "Young's modulus": {"bar": "missed, with an error in a change of 21% (23% among films), against a bar of 11% and 64% for predicting no change", "least_change_taken_as_resolved": "26%"}, "refractive index": {"bar": "missed, with an error in a change of 4.1% among films, against a bar of 3.5% and 19% for predicting no change", "least_change_taken_as_resolved": "7%"}, "dielectric constant κ": {"bar": "missed, with an error in a change of 37% (45% among films), against a bar of 15% and 90% for predicting no change", "least_change_taken_as_resolved": "57%"}, "mean bond length": {"bar": "missed, with an error in a change of 2.7% among films, against a bar of 2% and 22% for predicting no change", "least_change_taken_as_resolved": "4%"}, "mean coordination number": {"bar": "missed, with an error in a change of 13% (15% among films), against a bar of 10% and 69% for predicting no change", "least_change_taken_as_resolved": "17%"}}}, "atoms_in_the_cell": {"O": 62, "Sn": 23, "Zn": 16}, "density_g_per_cm3": 6.458, "youngs_modulus_gpa": 118.726, "mean_coordination": 5.308, "mean_bond_length_angstrom": 2.046, "formation_energy_ev_per_atom": -1.701, "bulk_modulus_gpa": 119.938, "shear_modulus_gpa": 44.466, "failures": [], "structure_from_the_learned_potential": {"cubic_cell_side_angstrom": 10.715, "positions_angstrom": {"O": [[9.178, 5.677, 0.391], [1.102, 9.865, 2.051], [1.666, 6.829, 1.247], [1.103, 5.849, 9.625], [2.876, 4.678, 2.222], [3.395, 4.745, 7.901], [4.696, 7.74, 0.959], [6.619, 8.159, 9.86], [6.871, 6.323, 2.26], [8.602, 3.483, 2.319], [7.037, 0.022, 10.039], [3.153, 1.782, 1.94], [1.031, 8.656, 10.22], [4.227, 6.658, 3.294], [2.412, 10.238, 6.434], [7.745, 1.582, 7.7], [8.354, 4.84, 8.594], [0.438, 3.842, 1.092], [7.176, 9.501, 1.617], [6.385, 6.497, 7.983], [10.585, 0.579, 7.499], [5.951, 9.82, 7.441], [0.568, 3.935, 3.899], [2.82, 8.859, 3.861], [3.245, 4.519, 5.026], [5.747, 3.852, 7.358], [8.514, 8.894, 4.134], [8.621, 9.257, 7.169], [5.7, 3.977, 2.292], [9.91, 1.542, 4.998], [2.029, 0.513, 9.28], [4.757, 10.453, 3.292], [9.59, 10.491, 9.909], [4.255, 2.232, 4.548], [5.857, 8.03, 5.211], [9.493, 0.595, 2.428], [9.664, 8.113, 1.772], [0.706, 5.401, 6.916], [9.099, 5.723, 3.664], [0.872, 8.22, 7.513], [6.356, 5.331, 5.072], [5.546, 2.469, 9.916], [6.55, 1.371, 1.783], [4.587, 10.588, 9.591], [3.842, 5.48, 10.624], [8.395, 2.242, 10.617], [7.037, 2.835, 4.434], [3.42, 7.805, 8.994], [3.208, 7.177, 6.331], [1.975, 2.446, 6.681], [3.54, 9.937, 0.96], [6.99, 0.448, 5.098], [2.894, 3.096, 9.974], [1.706, 1.356, 3.996], [0.918, 6.93, 4.478], [9.244, 7.607, 9.333], [8.939, 6.397, 6.232], [0.341, 9.752, 4.971], [4.428, 1.571, 7.452], [6.293, 5.032, 10.54], [8.911, 3.86, 6.162], [10.588, 2.99, 9.043]], "Sn": [[8.192, 1.973, 5.816], [10.523, 7.198, 0.191], [6.006, 0.977, 8.532], [0.954, 0.886, 5.822], [1.833, 8.485, 5.559], [7.344, 5.166, 6.8], [10.206, 9.536, 3.153], [5.624, 9.505, 0.371], [10.423, 5.408, 5.145], [4.822, 4.216, 9.25], [2.632, 3.168, 3.522], [8.223, 0.494, 0.931], [2.746, 10.664, 2.8], [3.912, 3.206, 6.391], [2.066, 4.617, 0.333], [5.831, 1.38, 3.63], [2.853, 8.165, 0.217], [7.241, 9.275, 5.769], [7.611, 6.337, 9.732], [0.539, 9.985, 8.83], [7.316, 4.647, 3.416], [5.023, 5.775, 1.616], [2.199, 6.417, 7.94]], "Zn": [[10.03, 4.886, 2.234], [5.283, 8.105, 8.169], [4.56, 6.142, 5.176], [9.714, 7.679, 7.327], [9.297, 1.529, 8.895], [8.081, 9.344, 9.025], [10.122, 4.419, 7.909], [4.756, 8.559, 3.777], [9.6, 3.729, 10.617], [3.391, 1.251, 0.012], [2.283, 6.522, 3.156], [7.839, 7.879, 2.627], [6.727, 3.077, 0.757], [3.456, 10.63, 7.937], [9.984, 2.371, 3.223], [1.641, 2.384, 8.601]]}}, "structure_relaxed_by_dft": {"cubic_cell_side_angstrom": 10.703, "positions_angstrom": {"O": [[9.177, 5.665, 0.401], [1.093, 9.873, 2.045], [1.666, 6.818, 1.246], [1.104, 5.839, 9.612], [2.887, 4.674, 2.208], [3.403, 4.748, 7.878], [4.693, 7.72, 0.94], [6.618, 8.146, 9.852], [6.859, 6.304, 2.24], [8.6, 3.484, 2.314], [7.024, 0.023, 10.023], [3.157, 1.789, 1.935], [1.033, 8.648, 10.213], [4.217, 6.664, 3.284], [2.412, 10.229, 6.42], [7.735, 1.578, 7.689], [8.337, 4.843, 8.589], [0.449, 3.831, 1.108], [7.187, 9.478, 1.615], [6.323, 6.441, 8.005], [10.571, 0.583, 7.491], [5.945, 9.806, 7.428], [0.572, 3.947, 3.896], [2.809, 8.859, 3.86], [3.245, 4.52, 5.012], [5.751, 3.823, 7.33], [8.498, 8.886, 4.132], [8.615, 9.243, 7.166], [5.678, 3.963, 2.301], [9.905, 1.545, 4.989], [2.024, 0.512, 9.271], [4.758, 10.441, 3.285], [9.584, 10.482, 9.912], [4.259, 2.231, 4.544], [5.84, 8.014, 5.219], [9.473, 0.6, 2.438], [9.664, 8.093, 1.779], [0.703, 5.399, 6.907], [9.075, 5.734, 3.663], [0.873, 8.214, 7.51], [6.355, 5.33, 5.062], [5.532, 2.474, 9.891], [6.54, 1.362, 1.776], [4.578, 10.563, 9.58], [3.848, 5.469, 10.601], [8.379, 2.237, 10.605], [7.034, 2.835, 4.43], [3.411, 7.795, 8.978], [3.2, 7.172, 6.316], [1.966, 2.455, 6.663], [3.533, 9.924, 0.965], [6.995, 0.443, 5.084], [2.89, 3.091, 9.95], [1.708, 1.36, 3.988], [0.903, 6.932, 4.476], [9.236, 7.596, 9.329], [8.904, 6.406, 6.226], [0.333, 9.748, 4.969], [4.415, 1.56, 7.436], [6.296, 5.012, 10.54], [8.915, 3.858, 6.162], [10.579, 2.996, 9.045]], "Sn": [[8.191, 1.972, 5.808], [10.52, 7.188, 0.196], [5.994, 0.978, 8.521], [0.955, 0.888, 5.813], [1.821, 8.48, 5.555], [7.33, 5.158, 6.795], [10.191, 9.53, 3.15], [5.623, 9.491, 0.382], [10.399, 5.405, 5.142], [4.844, 4.236, 9.22], [2.636, 3.171, 3.514], [8.218, 0.49, 0.925], [2.745, 10.656, 2.792], [3.906, 3.202, 6.379], [2.068, 4.602, 0.322], [5.831, 1.38, 3.625], [2.852, 8.157, 0.213], [7.234, 9.259, 5.763], [7.601, 6.33, 9.744], [0.535, 9.976, 8.827], [7.305, 4.638, 3.404], [5.001, 5.76, 1.619], [2.196, 6.411, 7.925]], "Zn": [[10.024, 4.898, 2.235], [5.272, 8.087, 8.146], [4.564, 6.152, 5.167], [9.709, 7.661, 7.333], [9.288, 1.537, 8.884], [8.071, 9.337, 9.017], [10.11, 4.426, 7.919], [4.749, 8.559, 3.777], [9.593, 3.707, 10.633], [3.392, 1.26, 0.006], [2.268, 6.513, 3.159], [7.844, 7.839, 2.638], [6.701, 3.072, 0.747], [3.453, 10.598, 7.929], [9.994, 2.375, 3.207], [1.639, 2.38, 8.589]]}}, "run_times": ["melt and quench on the learned potential PET-MAD-S 1.6 (with VASP's single points, to correct its pressure), 6 runs (101 atoms): 2,566 to 8,201 s each on 16 vCPUs (AMD EPYC, Intel Xeon).", "r²SCAN+rVV10 relaxation in VASP, 6 runs (101 atoms): 639 to 5,220 s each on 16 vCPUs (AMD EPYC, Intel Xeon).", "r²SCAN response to a field in VASP, 4 runs (101 atoms): 1,847 to 2,637 s each on 16 vCPUs (AMD EPYC).", "r²SCAN+rVV10 force constants in VASP, 4 runs (101 atoms): 1,510 to 3,048 s each on 16 vCPUs (AMD EPYC).", "r²SCAN+rVV10 elastic constants in VASP, 6 runs (101 atoms): 2,369 to 3,392 s each on 16 vCPUs (AMD EPYC, Intel Xeon).", "HSE06 levels in VASP, 4 runs (101 atoms): 202 to 362 s each on 16 vCPUs (AMD EPYC, Intel Xeon).", "r²SCAN optical spectrum in VASP, 4 runs (101 atoms): 1,348 to 2,323 s each on 16 vCPUs (AMD EPYC, Intel Xeon)."]}